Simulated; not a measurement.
{"formula": "Pb13O10Br6", "space_group": "C2/c", "property": "Bader charges", "method": {"name": "r²SCAN, with Bader's analysis of the density", "program": "our DFT code", "known_error": "In our tests on over 100 crystals, our DFT code's and VASP's mean charges of an element differed by 0.01 e in the median, and by about 0.3 e at most, in perchlorates, where our DFT code's match a calculation with all the electrons."}, "notes": ["Sites are numbered by element in the order of the structure's list, and are given only where an element's atoms differ by 0.05 e or more.", "A Bader charge is not an oxidation state: in a salt it's usually smaller, and in an alloy it also counts how the atoms share the space.", "Our own script averages the atoms' charges, and gives any maximum of the density on a bond between two like atoms of a non-metal or metalloid to those atoms.", "The values leave out spin–orbit coupling.", "The remaining notes are on the crystal's structure and ground state.", "The gap in r²SCAN is typically 20 to 30% too narrow, by our tests.", "With spin–orbit coupling a gap in r²SCAN is usually too narrow, so it needn't be nearer the real one than the gap without."], "caution": "The crystal's structure or ground state is in some doubt; see the notes after the results.", "structure": {"cell": {"a": 16.525, "b": 7.302, "c": 24.211, "beta": 98.33}, "sites": [["Pb", "4e", 0, 0.2181, 0.25], ["Pb", "8f", 0.0474, 0.2388, 0.0114], ["Pb", "8f", 0.0824, 0.0718, 0.6314], ["Pb", "8f", 0.1051, 0.2173, 0.7934], ["Pb", "8f", 0.1356, 0.0752, 0.4185], ["Pb", "8f", 0.1763, 0.4308, 0.1493], ["Pb", "8f", 0.2337, 0.3956, 0.9384], ["O", "8f", 0.0096, 0.0093, 0.9419], ["O", "8f", 0.0234, 0.003, 0.3169], ["O", "8f", 0.1409, 0.1883, 0.0977], ["O", "8f", 0.172, 0.1554, 0.9817], ["O", "8f", 0.1952, 0.1484, 0.8656], ["Br", "8f", 0.0308, 0.4725, 0.8686], ["Br", "8f", 0.161, 0.3417, 0.5401], ["Br", "8f", 0.1861, 0.1661, 0.2503]], "relaxed_in": "r²SCAN", "starting_structure": "a calculated one from the Materials Project"}, "values": {"mean_charges_e": {"Pb": 1.27, "O": -1.24, "Br": -0.7}, "charges_of_unlike_sites_e": {"Pb1": 1.24, "Pb2": 1.32, "Pb3": 1.27, "Pb4": 1.21, "Pb5": 1.31, "Pb6": 1.24, "Pb7": 1.31}, "mean_basin_volumes_Å3": {"Pb": 26.6, "O": 14.6, "Br": 37.6}}, "ground_state": {"method": "r²SCAN", "program": "our DFT code", "energy_above_hull_meV_per_atom": 0, "magnetic_order": "none"}, "notes_on_the_results": {"notes": ["The remaining notes are on the crystal's structure and ground state.", "The ground state's band edges weren't searched for again with spin–orbit coupling, so its gap with that may be too wide."]}, "run_times": {"this_property": ["Our DFT code, r²SCAN single point with Bader charges (58 atoms, 30 k-points): 1.9 min on 16 vCPUs (Intel Xeon)."]}}